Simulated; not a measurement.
{"material": "amorphous SiO₂/largely crystalline HfO₂ with an oxide layer of 75% Lu and 25% Gd", "family": "dipole layers between amorphous silica and largely crystalline hafnia", "design": {"dopant": "Lu", "codopant": "Gd", "share": 25}, "added_cations_1e14_per_cm2": {"Gd": 1.81, "Lu": 5.44}, "method": "Learned potentials made this structure. NEP89 quenched the two films, and PET-MAD relaxed them, and then, with every mass set to 25 u, melted the middle of the stack at 5000 K, held it at 3200 K for 4.5 ps, cooled it to 1400 K in 9 ps and then to 100 K, and relaxed it. r²SCAN in VASP at 420 eV (PAW, Γ point, dipole correction) then relaxed it for up to 12 steps, towards 0.12 eV/Å. Atoms tagged 0 stayed where the potentials put them, and those tagged 2 moved as one body. A threshold shift is the vacuum step of a blank, which is the same stack with a layer of HfO₂, less this stack's. The learned potential is poor for open 4f shells, so it melted Y in place of Gd, and only the DFT relaxation tells the two apart. There Gd is trivalent, with its 4f electrons held in the core, so their levels are left out of the gap. Our DFT code has no PAW file of Eu, Gd or Yb with 4f in the core, so VASP calculated these cells. The undoped ones are our DFT code's.", "check_against_measurements": "This method missed its check: for six elements, differences between mean shifts were 0.32 V off, where 0.25 was allowed and predicting no change gives 0.44. That supports a large change's direction, and not its size. The other quantities are unchecked. Measured with Gd alone, in other stacks: about −0.35 V from a cap of unknown dose, though +0.11 V without the gate's silicon overlayer (Caraveo-Frescas et al., Applied Physics Letters, 2012). No measured shift was compared for Lu.", "limits": "There is no silicon channel, gate metal or fixed charge, and the layer was put at the interface by hand. The potentials have no explicit long-range electrostatics. PET-MAD's energies favour large dipoles more than r²SCAN's do, so it probably exaggerates differences between layers. The slab's free faces can set its gap. The melt's height is fixed by an assumed volume for each oxide, which the added thickness mostly repeats.", "note": "This is one small glass. Its step scatters from glass to glass by 0.6 to 1.2 V, depending on the layer, so only the mean of many is a prediction. A state's shares are of its weight inside VASP's PAW spheres, and another division would give other shares.", "zero_of_the_shifts": "The blank only adds HfO₂ to HfO₂, which should shift nothing, yet its vacuum step lies 0.26 ± 0.05 V from that of the stack with no layer, for an unknown cause. So the zero of these shifts is unsure by about that much, and those from the blank were mostly more negative than the measured ones.", "threshold_shift_of_all_cells_V": {"mean": -0.373, "standard_error": 0.072, "cells": 128, "mean_from_the_stack_with_no_layer": -0.108}, "r2SCAN": {"vacuum_step_hafnia_less_silica_eV": -0.187, "slab_gap_eV": 3.914, "highest_filled_state_shares": {"Si": 0.0, "O": 0.91, "Hf": 0.09, "Gd": 0.0, "Lu": 0.0}, "lowest_empty_state_shares": {"Si": 0.04, "O": 0.29, "Hf": 0.49, "Gd": 0.03, "Lu": 0.15}, "threshold_shift_V": -0.774, "largest_force_left_eV_per_angstrom": 0.618, "dopants": {"Gd": {"effective_coordination_number": 5.32, "oxygen_bond_angstrom": 2.255, "share_of_its_oxygens_on_Si": 0.42, "share_of_its_oxygens_on_Hf": 0.42}, "Lu": {"effective_coordination_number": 5.11, "oxygen_bond_angstrom": 2.186, "share_of_its_oxygens_on_Si": 0.23, "share_of_its_oxygens_on_Hf": 0.69}}, "Si_O_Si_bridges": 44, "oxygens_on_one_Si": 8, "O_O_bonds": 0}, "structure_from_the_learned_potentials": {"cell_angstrom": [10.5, 10.5, 29.0], "elements": "Si O Si O O Si Si O Si O O O O Si O Si O O O O Si O Si O O Si Si Si O O O O Si O O Si O O O Si O O O Si O Si O O O O O O O Si Si O O O O O O O Si Si Si O Si O O Si O O Hf Hf Hf Hf Hf O O O Hf Hf O Hf Hf O O O O O O Hf O O O O O O Hf Hf O Hf O O O O O O Hf O O O Hf O Hf O Hf Hf O O O O O Hf O Hf O O O O O Hf Hf O Hf Hf O O O O O O O O O O O Gd Gd O O Lu Lu Lu Lu O O O Lu O O O Lu O", "tags": "11110010100100000000010111100001010100101010001010110011000111111111001122212222211122112112121211111212111212122212112122121212122112212111212211111111111111111111", "positions_angstrom": [[7.043, 4.782, 9.057], [4.905, 2.626, 11.744], [2.861, 9.643, 11.553], [9.668, 4.297, 15.636], [0.617, 8.298, 5.737], [5.634, 7.336, 8.418], [5.324, 4.158, 11.424], [6.863, 6.361, 8.868], [0.806, 8.514, 13.722], [8.092, 10.269, 7.814], [0.619, 5.64, 5.873], [5.109, 7.958, 9.799], [3.835, 1.949, 5.247], [0.667, 4.243, 6.703], [4.625, 6.351, 7.592], [8.202, 0.136, 6.219], [4.425, 3.103, 7.488], [7.179, 9.641, 5.407], [0.771, 4.534, 8.302], [8.822, 2.155, 8.448], [4.677, 1.736, 8.327], [5.69, 4.254, 9.831], [8.435, 2.931, 7.081], [0.036, 8.887, 10.159], [6.681, 4.347, 12.303], [2.426, 4.795, 11.648], [3.52, 2.079, 11.144], [1.352, 7.004, 6.333], [7.817, 1.752, 6.096], [5.42, 7.312, 5.246], [9.778, 3.491, 6.381], [8.367, 8.187, 11.099], [3.579, 0.453, 5.89], [8.936, 2.853, 11.982], [2.006, 3.444, 6.27], [5.429, 8.186, 11.381], [9.753, 10.49, 5.739], [1.272, 7.04, 7.967], [3.973, 8.599, 11.972], [5.799, 8.831, 5.812], [6.291, 9.582, 11.575], [2.869, 7.014, 5.785], [3.245, 0.698, 11.966], [7.788, 0.97, 8.862], [6.238, 1.427, 8.651], [0.658, 9.84, 6.235], [8.219, 4.516, 10.138], [2.009, 0.063, 5.68], [10.212, 6.384, 10.086], [0.725, 9.852, 7.844], [8.145, 0.417, 10.329], [6.076, 7.012, 12.19], [3.978, 0.544, 7.468], [3.627, 3.347, 6.093], [9.91, 7.687, 10.999], [2.432, 9.602, 10.006], [5.976, 8.555, 7.405], [4.214, 4.76, 5.494], [7.401, 4.099, 7.604], [0.029, 7.64, 12.532], [8.799, 10.327, 12.62], [3.734, 1.738, 9.615], [8.254, 4.282, 11.741], [0.982, 5.916, 9.149], [7.882, 9.716, 11.433], [2.337, 3.153, 11.355], [0.927, 10.01, 9.456], [8.867, 5.418, 12.679], [4.566, 9.791, 5.329], [4.319, 6.324, 5.989], [0.546, 0.867, 10.269], [2.138, 5.618, 10.245], [6.812, 4.367, 22.223], [9.4, 2.614, 23.321], [4.149, 9.616, 23.314], [2.572, 4.216, 18.36], [9.402, 9.614, 23.319], [8.253, 0.867, 23.747], [5.403, 6.115, 21.738], [2.682, 6.116, 21.934], [1.566, 4.367, 22.225], [5.034, 3.049, 16.223], [1.308, 2.593, 18.157], [10.453, 2.352, 19.622], [9.399, 6.113, 23.32], [5.444, 4.37, 23.698], [6.556, 2.593, 17.554], [9.222, 5.891, 18.472], [0.193, 7.869, 23.687], [3.913, 4.229, 19.724], [8.764, 7.226, 14.815], [1.566, 7.867, 22.217], [1.38, 7.395, 14.765], [8.252, 4.367, 23.749], [1.41, 7.922, 20.06], [0.192, 4.362, 23.695], [3.954, 2.392, 17.902], [9.283, 8.771, 17.651], [5.216, 6.234, 16.654], [2.483, 0.79, 17.734], [6.375, 0.972, 19.967], [6.815, 7.862, 22.219], [6.811, 9.445, 18.172], [2.679, 2.619, 21.937], [6.27, 4.653, 15.58], [4.14, 10.237, 18.406], [1.624, 6.041, 18.003], [0.154, 2.609, 21.739], [5.451, 2.932, 19.63], [7.934, 6.113, 21.927], [4.491, 1.816, 14.881], [5.4, 2.625, 21.738], [6.816, 0.867, 22.219], [2.679, 9.617, 21.926], [0.058, 9.5, 19.53], [5.442, 0.868, 23.686], [10.058, 1.285, 11.992], [5.53, 9.671, 19.676], [8.253, 7.86, 23.747], [9.249, 0.587, 19.391], [7.928, 2.618, 21.932], [3.002, 7.87, 23.744], [9.334, 0.892, 16.44], [4.15, 2.618, 23.324], [1.027, 4.331, 20.008], [1.563, 0.866, 22.22], [5.794, 7.573, 15.313], [3.002, 0.865, 23.745], [6.545, 7.951, 20.132], [0.151, 9.618, 21.734], [5.443, 7.867, 23.69], [7.975, 7.616, 18.716], [7.891, 0.938, 17.767], [3.002, 4.37, 23.754], [4.151, 6.117, 23.323], [0.307, 6.263, 19.626], [5.402, 9.612, 21.731], [3.139, 9.847, 15.936], [6.79, 6.207, 17.777], [6.799, 4.162, 20.046], [0.158, 6.112, 21.74], [1.327, 0.79, 19.991], [0.193, 0.862, 23.693], [7.925, 9.614, 21.937], [1.919, 1.702, 16.018], [1.782, 9.458, 12.769], [9.393, 7.874, 20.084], [7.042, 6.251, 13.91], [2.664, 0.742, 14.317], [4.053, 5.057, 11.865], [3.823, 4.686, 16.695], [5.208, 9.437, 16.429], [8.803, 9.278, 15.615], [10.376, 5.764, 14.171], [2.071, 7.981, 16.848], [7.008, 0.024, 16.022], [1.472, 5.118, 12.86], [9.03, 2.84, 18.302], [8.165, 4.478, 17.286], [0.146, 9.633, 14.636], [1.286, 9.665, 17.895], [0.614, 1.719, 13.571], [10.494, 2.333, 15.582], [4.078, 7.662, 17.382]]}, "structure_after_r2SCAN": {"cell_angstrom": [10.5, 10.5, 29.0], "elements": "Si O Si O O Si Si O Si O O O O Si O Si O O O O Si O Si O O Si Si Si O O O O Si O O Si O O O Si O O O Si O Si O O O O O O O Si Si O O O O O O O Si Si Si O Si O O Si O O Hf Hf Hf Hf Hf O O O Hf Hf O Hf Hf O O O O O O Hf O O O O O O Hf Hf O Hf O O O O O O Hf O O O Hf O Hf O Hf Hf O O O O O Hf O Hf O O O O O Hf Hf O Hf Hf O O O O O O O O O O O Gd Gd O O Lu Lu Lu Lu O O O Lu O O O Lu O", "tags": "11110010100100000000010111100001010100101010001010110011000111111111001122212222211122112112121211111212111212122212112122121212122112212111212211111111111111111111", "positions_angstrom": [[7.033, 4.782, 9.045], [4.95, 2.59, 11.686], [2.868, 9.604, 11.453], [9.428, 4.44, 15.455], [0.617, 8.298, 5.737], [5.634, 7.336, 8.418], [5.319, 4.142, 11.402], [6.863, 6.361, 8.868], [0.792, 8.496, 13.568], [8.092, 10.269, 7.814], [0.619, 5.64, 5.873], [5.065, 7.986, 9.758], [3.835, 1.949, 5.247], [0.667, 4.243, 6.703], [4.625, 6.351, 7.592], [8.202, 0.136, 6.219], [4.425, 3.103, 7.488], [7.179, 9.641, 5.407], [0.771, 4.534, 8.302], [8.822, 2.155, 8.448], [4.677, 1.736, 8.327], [5.676, 4.264, 9.808], [8.435, 2.931, 7.081], [0.01, 8.892, 10.125], [6.684, 4.322, 12.265], [2.416, 4.751, 11.661], [3.548, 2.049, 11.129], [1.352, 7.004, 6.333], [7.817, 1.752, 6.096], [5.42, 7.312, 5.246], [9.778, 3.491, 6.381], [8.321, 8.173, 11.018], [3.579, 0.453, 5.89], [8.809, 2.745, 11.86], [2.006, 3.444, 6.27], [5.368, 8.128, 11.35], [9.753, 10.49, 5.739], [1.272, 7.04, 7.967], [3.911, 8.516, 11.948], [5.799, 8.831, 5.812], [6.225, 9.519, 11.597], [2.869, 7.014, 5.785], [3.304, 0.633, 11.881], [7.788, 0.97, 8.862], [6.238, 1.427, 8.651], [0.658, 9.84, 6.235], [8.224, 4.508, 10.092], [2.009, 0.063, 5.68], [10.183, 6.375, 10.014], [0.725, 9.852, 7.844], [8.102, 0.382, 10.336], [6.046, 6.888, 12.02], [3.978, 0.544, 7.468], [3.627, 3.347, 6.093], [9.863, 7.675, 10.915], [2.437, 9.588, 9.91], [5.976, 8.555, 7.405], [4.214, 4.76, 5.494], [7.401, 4.099, 7.604], [-0.017, 7.593, 12.435], [8.683, 10.25, 12.669], [3.718, 1.747, 9.589], [8.243, 4.228, 11.683], [0.988, 5.909, 9.145], [7.808, 9.672, 11.424], [2.362, 3.107, 11.378], [0.914, 10.02, 9.448], [8.912, 5.344, 12.594], [4.566, 9.791, 5.329], [4.319, 6.324, 5.989], [0.523, 0.853, 10.295], [2.12, 5.584, 10.26], [6.537, 4.469, 21.795], [9.125, 2.716, 22.894], [3.874, 9.718, 22.887], [2.352, 4.354, 18.042], [9.127, 9.716, 22.891], [7.978, 0.97, 23.319], [5.128, 6.217, 21.311], [2.407, 6.218, 21.506], [1.291, 4.469, 21.798], [4.785, 3.106, 15.94], [0.951, 2.817, 17.736], [10.145, 2.486, 19.228], [9.124, 6.215, 22.893], [5.168, 4.472, 23.27], [6.281, 2.552, 17.221], [8.979, 6.019, 18.056], [-0.082, 7.971, 23.26], [3.707, 4.332, 19.385], [8.756, 7.332, 14.603], [1.291, 7.97, 21.79], [1.363, 7.382, 14.597], [7.977, 4.469, 23.322], [1.138, 8.037, 19.638], [-0.082, 4.464, 23.268], [3.675, 2.518, 17.631], [8.951, 9.031, 17.298], [4.971, 6.305, 16.349], [2.187, 0.941, 17.637], [6.092, 1.024, 19.6], [6.54, 7.964, 21.792], [6.493, 9.554, 17.765], [2.404, 2.721, 21.51], [6.082, 4.685, 15.375], [3.842, 10.358, 18.041], [1.408, 6.142, 17.652], [-0.12, 2.711, 21.312], [5.192, 2.998, 19.235], [7.658, 6.215, 21.5], [4.307, 1.829, 14.642], [5.125, 2.727, 21.311], [6.541, 0.969, 21.792], [2.404, 9.72, 21.499], [-0.243, 9.592, 19.109], [5.167, 0.97, 23.259], [9.955, 1.226, 11.992], [5.233, 9.737, 19.264], [7.978, 7.962, 23.319], [9.019, 0.719, 19.026], [7.653, 2.721, 21.505], [2.728, 7.973, 23.317], [9.133, 0.948, 16.049], [3.875, 2.72, 22.896], [0.786, 4.444, 19.632], [1.288, 0.969, 21.792], [5.625, 7.609, 15.014], [2.727, 0.967, 23.318], [6.324, 8.066, 19.722], [-0.124, 9.72, 21.306], [5.168, 7.969, 23.263], [7.723, 7.752, 18.276], [7.66, 0.929, 17.35], [2.727, 4.472, 23.327], [3.876, 6.22, 22.896], [0.052, 6.367, 19.215], [5.127, 9.715, 21.304], [2.979, 9.681, 15.501], [6.539, 6.314, 17.453], [6.584, 4.216, 19.57], [-0.117, 6.214, 21.313], [1.108, 0.972, 19.535], [-0.082, 0.964, 23.266], [7.65, 9.716, 21.51], [1.754, 1.681, 15.861], [1.672, 9.457, 12.549], [9.132, 7.978, 19.649], [7.038, 6.247, 13.81], [2.427, 0.746, 14.135], [4.041, 5.008, 11.887], [3.579, 4.778, 16.367], [5.023, 9.478, 15.992], [8.676, 9.449, 15.16], [10.34, 5.8, 14.08], [1.94, 8.129, 16.61], [6.84, 0.049, 15.609], [1.453, 5.072, 12.866], [8.807, 2.894, 17.818], [7.837, 4.56, 17.023], [0.17, 9.648, 14.467], [1.025, 9.784, 17.532], [0.412, 1.844, 13.528], [10.338, 2.525, 15.649], [3.949, 7.766, 17.126]]}, "run_times": ["melt and quench of 2 cells with the learned potential PET-MAD, 64 runs (164 atoms): 4,223 to 5,994 s each on 4 vCPUs (AMD EPYC).", "r²SCAN relaxation in VASP, 128 runs (164 atoms): 2,207 to 19,687 s each on 16 vCPUs (AMD EPYC, Intel Xeon).", "HSE06 single point in VASP, 4 runs (164 atoms): 1,446 to 2,193 s each on 16 vCPUs (AMD EPYC)."]}